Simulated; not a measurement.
{"material": "Pt₃Sn(111) on CaCO₃(10−14) (calcite structure)", "family": "metal films on oxides and halides", "design": {"metal": "Pt3Sn(111)", "substrate": "CaCO3(10-14)"}, "interface": "Pt₃Sn(111) on CaCO₃(10−14) (calcite structure)", "metal_structure": "L1₂", "model": "A clean film on a clean face, at 0 K. It is strained to a common cell with at least six of its atoms to a layer, and never to a smaller one or a multiple of that, even where the two lattices match, so it usually meets the face at many different sites. The work of adhesion is the work to part them, or twice the metal's surface energy if that is less. The contact angle follows from it by the Young–Dupré equation.", "method": "r²SCAN+rVV10 with PAW at 450 eV, in the DFT code. The learned potential PET-MAD searched for the face's reconstruction and the film's placing, and DFT relaxed the lowest that it found, with the ceramic's lower half held and the film's outer layers rigid. There is no dipole correction. Each material's crystal and surface energy, and an insulator's band edges, were calculated once beforehand, and aren't among this design's timed runs.", "check_against_measurements": {"summary": "The work of adhesion was compared with published wetting, mostly read at second hand (Harding 1970, Ogino 1973, Li 1992, Gladkikh 2015, and others). Nearly all is of liquid drops, whose works were divided by 0.78, the median ratio of the liquids' measured tensions to the calculated surface energies. On 46 pairs, changes were 0.73 J/m² off, against 0.84 for predicting none, but changes of substrate alone were no better than predicting none, and Fe, Co and Ni on silica came out about 1 J/m² too low. So the least change is supported only for a change of metal. A single contact angle, fitted to all pairs, does better, at 0.60. Pairs that reacted in the laboratory were left out, though some are allowed here, such as Ti on MgO. The angle was not scored, and the height and the barrier are unchecked. Three pairs that were found later, on Y₂O₃ and BaTiO₃, were missed by 0.4 to 0.6 J/m², and leave those figures nearly as they are. Only 16 of the listed crystals were compared, so the rest are unchecked, as are films of Sb, Bi and compounds.", "properties": {"work of adhesion": {"bar": "missed, with an error in a change of 0.73 J/m² where at most 0.45 was allowed, and 73% of signs right where 80% were needed", "least_change_taken_as_resolved": "0.8 J/m²"}}, "failed": {"a work of adhesion's change between two substrates": "an error in a change of 0.68 J/m², against a bar of 0.45 and 0.60 for predicting no change"}}, "warnings": ["The film is perfectly ordered, and none of its elements is let gather at a face. Its contact angle is only formal."], "work_of_adhesion_J_per_m2": 0.69, "work_to_part_J_per_m2": 0.69, "work_to_part_before_sides_relax_J_per_m2": 0.9, "work_to_part_by_PET_MAD_J_per_m2": 0.28, "given_back_as_sides_relax_J_per_m2": {"film": 0.04, "ceramic": 0.17}, "contact_angle_degrees": 126, "metal_surface_energy_J_per_m2": 1.71, "ceramic_surface_energy_mean_of_both_faces_J_per_m2": 0.64, "first_layer_above_highest_ceramic_atom_angstrom": 2.46, "first_layer_to_nearest_ceramic_atom": {"Pt–O": {"least_angstrom": 2.87, "mean_angstrom": 3.43, "film_atoms": 9, "film_atoms_near_the_least": 2, "near_means_within_angstrom": 0.35}, "Pt–Ca": {"least_angstrom": 3.3, "mean_angstrom": 3.69, "film_atoms": 9, "film_atoms_near_the_least": 5, "near_means_within_angstrom": 0.35}, "Pt–C": {"least_angstrom": 3.44, "mean_angstrom": 4.06, "film_atoms": 9, "film_atoms_near_the_least": 2, "near_means_within_angstrom": 0.35}, "Sn–O": {"least_angstrom": 2.2, "mean_angstrom": 2.59, "film_atoms": 3, "film_atoms_near_the_least": 2, "near_means_within_angstrom": 0.35}, "Sn–Ca": {"least_angstrom": 3.75, "mean_angstrom": 3.96, "film_atoms": 3, "film_atoms_near_the_least": 3, "near_means_within_angstrom": 0.35}, "Sn–C": {"least_angstrom": 3.03, "mean_angstrom": 3.26, "film_atoms": 3, "film_atoms_near_the_least": 2, "near_means_within_angstrom": 0.35}}, "in_the_top_angstrom_of_a_cell_of_the_bare_face": "4 O, 2 C and 2 Ca", "area_angstrom2": 80.3, "film_principal_strains": [0.0169, -0.055], "angle_as_laid_between_film_shortest_in_plane_bond_and_face_shortest_repeat_degrees": 28.2, "k_mesh": [3, 3, 1], "electron_barrier_with_HSE06_edges_eV": 4.58, "ceramic_HSE06_gap_on_its_mesh_eV": 7.19, "barrier_range_over_the_middle_atoms_eV": 0.3, "barrier_definition": "The bulk's HSE06 conduction edge, lined up on the electrostatic potential at the slab's middle atoms, less the slab's r²SCAN+rVV10 Fermi level. The range is the span of those atoms' line-ups. That span is between single sites of a thin, relaxed slab, and isn't the mean's error. In 173 test designs the innermost atoms alone moved the mean by at most about 0.25 eV.", "bulk_HSE06_and_r2SCAN_edges_seconds_on_16_CPUs": 52, "crystals": ["CaCO₃ is indexed in R-3c, with a = 4.994 Å, c = 16.799 Å, as DFT relaxed it. It started from the Crystallography Open Database's entry 9000965, which PET-MAD relaxed first.", "Pt₃Sn is indexed in Pm-3m, with a = 4.010 Å, as DFT relaxed it. It started from the Crystallography Open Database's entry 1523555, which PET-MAD relaxed first."], "structure_relaxed_by_PET_MAD": {"cell_angstrom": [[-9.463, 0.0, 0.0], [-4.192, -8.483, 0.0], [0.0, 0.0, 28.043]], "elements": ["O", "O", "O", "O", "Ca", "Ca", "C", "C", "C", "C", "O", "O", "Ca", "Ca", "O", "O", "O", "O", "O", "O", "O", "O", "O", "O", "Ca", "Ca", "C", "C", "C", "C", "O", "O", "Ca", "Ca", "O", "O", "O", "O", "O", "O", "O", "O", "O", "O", "Ca", "Ca", "C", "C", "C", "C", "O", "O", "Ca", "Ca", "O", "O", "O", "O", "O", "O", "Pt", "Pt", "Pt", "Pt", "Pt", "Pt", "Pt", "Pt", "Pt", "Sn", "Sn", "Sn", "Pt", "Pt", "Pt", "Pt", "Pt", "Pt", "Pt", "Pt", "Pt", "Sn", "Sn", "Sn", "Pt", "Pt", "Pt", "Pt", "Pt", "Pt", "Pt", "Pt", "Pt", "Sn", "Sn", "Sn", "Pt", "Pt", "Pt", "Pt", "Pt", "Pt", "Pt", "Pt", "Pt", "Sn", "Sn", "Sn"], "positions_angstrom": [[-9.842, -8.112, 5.501], [-3.015, -3.87, 5.501], [-5.586, -7.35, 5.5], [-8.222, -3.108, 5.5], [-5.049, -3.153, 6.257], [-11.877, -7.395, 6.257], [-7.999, -2.065, 6.18], [-5.363, -6.307, 6.18], [-8.808, -8.376, 6.18], [-11.444, -4.134, 6.18], [-8.759, -1.017, 6.097], [-6.123, -5.259, 6.097], [-1.65, -1.008, 6.256], [-8.478, -5.25, 6.256], [-4.014, -1.039, 6.095], [-10.842, -5.281, 6.095], [-6.969, -2.014, 6.98], [-4.334, -6.256, 6.98], [-8.304, -7.477, 6.979], [-10.939, -3.235, 6.979], [-1.645, -0.264, 8.45], [-8.472, -4.506, 8.45], [-11.208, -7.721, 8.451], [-4.381, -3.479, 8.451], [-7.845, -7.813, 9.227], [-10.48, -3.572, 9.227], [-4.042, -2.511, 9.227], [-10.869, -6.753, 9.227], [-0.628, -0.39, 9.227], [-7.456, -4.632, 9.227], [-4.721, -1.419, 9.227], [-11.548, -5.661, 9.227], [-7.066, -1.451, 9.227], [-4.431, -5.692, 9.227], [-6.777, -5.724, 9.227], [-9.412, -1.483, 9.227], [-9.862, -6.878, 10.009], [-3.033, -2.62, 10.014], [-7.14, -3.682, 10.027], [-4.465, -7.907, 9.99], [-7.193, -0.598, 11.543], [-4.496, -4.778, 11.31], [-6.962, -8.193, 11.47], [-9.922, -3.983, 11.55], [-6.558, -4.222, 12.321], [-13.498, -8.278, 12.258], [-6.848, -7.07, 12.089], [-9.617, -2.947, 12.229], [-6.078, -0.916, 12.108], [-3.539, -5.067, 12.088], [-7.795, -6.198, 12.049], [-10.37, -1.916, 12.264], [-3.305, -1.82, 12.298], [-10.055, -6.276, 12.292], [-5.647, -2.13, 12.073], [-12.404, -6.19, 12.058], [-5.775, -6.777, 12.716], [-8.486, -2.935, 12.881], [-9.537, -8.518, 12.671], [-3.164, -4.158, 12.95], [-14.6, -11.824, 15.67], [-19.516, -9.038, 15.56], [-19.034, -14.659, 15.504], [-14.673, -14.668, 15.539], [-19.539, -11.855, 15.511], [-14.983, -9.03, 15.507], [-21.729, -13.444, 15.53], [-17.174, -10.58, 15.564], [-12.592, -7.87, 15.392], [-16.88, -13.208, 15.094], [-12.381, -10.54, 14.984], [-17.27, -7.62, 15.384], [-17.855, -12.035, 17.896], [-13.306, -9.213, 17.859], [-22.429, -14.858, 17.902], [-17.572, -14.842, 17.867], [-13.019, -12.01, 17.918], [-17.977, -9.152, 17.911], [-15.371, -13.336, 17.918], [-20.284, -10.52, 17.891], [-15.739, -7.666, 17.856], [-20.114, -13.411, 17.758], [-15.594, -10.537, 17.85], [-11.044, -7.755, 17.781], [-16.023, -14.854, 20.228], [-20.934, -12.026, 20.228], [-16.382, -9.199, 20.228], [-16.202, -12.026, 20.228], [-11.651, -9.198, 20.228], [-20.754, -14.854, 20.228], [-18.478, -13.44, 20.228], [-13.927, -10.612, 20.228], [-18.838, -7.785, 20.228], [-13.747, -13.44, 20.228], [-18.658, -10.612, 20.228], [-14.106, -7.785, 20.228], [-14.625, -12.026, 22.543], [-19.536, -9.199, 22.543], [-19.177, -14.854, 22.543], [-14.446, -14.854, 22.543], [-19.357, -12.026, 22.543], [-14.805, -9.198, 22.543], [-21.632, -13.44, 22.543], [-17.081, -10.612, 22.543], [-12.529, -7.785, 22.543], [-16.901, -13.44, 22.543], [-12.35, -10.612, 22.543], [-17.261, -7.785, 22.543]]}, "structure_relaxed_by_DFT": {"cell_angstrom": [[-9.463, 0.0, 0.0], [-4.192, -8.483, 0.0], [0.0, 0.0, 28.043]], "elements": ["O", "O", "O", "O", "Ca", "Ca", "C", "C", "C", "C", "O", "O", "Ca", "Ca", "O", "O", "O", "O", "O", "O", "O", "O", "O", "O", "Ca", "Ca", "C", "C", "C", "C", "O", "O", "Ca", "Ca", "O", "O", "O", "O", "O", "O", "O", "O", "O", "O", "Ca", "Ca", "C", "C", "C", "C", "O", "O", "Ca", "Ca", "O", "O", "O", "O", "O", "O", "Pt", "Pt", "Pt", "Pt", "Pt", "Pt", "Pt", "Pt", "Pt", "Sn", "Sn", "Sn", "Pt", "Pt", "Pt", "Pt", "Pt", "Pt", "Pt", "Pt", "Pt", "Sn", "Sn", "Sn", "Pt", "Pt", "Pt", "Pt", "Pt", "Pt", "Pt", "Pt", "Pt", "Sn", "Sn", "Sn", "Pt", "Pt", "Pt", "Pt", "Pt", "Pt", "Pt", "Pt", "Pt", "Sn", "Sn", "Sn"], "positions_angstrom": [[-9.842, -8.112, 5.501], [-3.015, -3.87, 5.501], [-5.586, -7.35, 5.5], [-8.222, -3.108, 5.5], [-5.049, -3.153, 6.257], [-11.877, -7.395, 6.257], [-7.999, -2.065, 6.18], [-5.363, -6.307, 6.18], [-8.808, -8.376, 6.18], [-11.444, -4.134, 6.18], [-8.759, -1.017, 6.097], [-6.123, -5.259, 6.097], [-1.65, -1.008, 6.256], [-8.478, -5.25, 6.256], [-4.014, -1.039, 6.095], [-10.842, -5.281, 6.095], [-6.969, -2.014, 6.98], [-4.334, -6.256, 6.98], [-8.304, -7.477, 6.979], [-10.939, -3.235, 6.979], [-1.645, -0.264, 8.45], [-8.472, -4.506, 8.45], [-11.208, -7.721, 8.451], [-4.381, -3.479, 8.451], [-7.845, -7.813, 9.227], [-10.48, -3.572, 9.227], [-4.042, -2.511, 9.227], [-10.869, -6.753, 9.227], [-0.628, -0.39, 9.227], [-7.456, -4.632, 9.227], [-4.721, -1.419, 9.227], [-11.548, -5.661, 9.227], [-7.066, -1.451, 9.227], [-4.431, -5.692, 9.227], [-6.777, -5.724, 9.227], [-9.412, -1.483, 9.227], [-9.85, -6.875, 9.997], [-3.023, -2.618, 10.006], [-7.138, -3.677, 10.023], [-4.453, -7.9, 9.977], [-7.134, -0.534, 11.543], [-4.48, -4.742, 11.3], [-6.912, -8.209, 11.436], [-9.873, -4.012, 11.573], [-6.565, -4.235, 12.272], [-13.479, -8.281, 12.211], [-6.817, -7.08, 12.048], [-9.583, -2.94, 12.204], [-6.022, -0.915, 12.082], [-3.524, -5.06, 12.068], [-7.782, -6.225, 12.011], [-10.349, -1.916, 12.186], [-3.291, -1.835, 12.252], [-10.054, -6.328, 12.247], [-5.645, -2.146, 12.021], [-12.398, -6.189, 12.011], [-5.741, -6.765, 12.667], [-8.452, -2.876, 12.859], [-9.429, -8.554, 12.637], [-3.142, -4.179, 12.957], [-14.613, -11.849, 15.608], [-19.549, -9.062, 15.507], [-19.074, -14.686, 15.466], [-14.666, -14.71, 15.516], [-19.534, -11.89, 15.483], [-14.971, -9.075, 15.491], [-21.711, -13.461, 15.504], [-17.166, -10.589, 15.557], [-12.595, -7.861, 15.375], [-16.895, -13.245, 15.073], [-12.391, -10.564, 14.984], [-17.285, -7.664, 15.381], [-17.878, -12.019, 17.875], [-13.328, -9.181, 17.843], [-22.454, -14.827, 17.872], [-17.587, -14.835, 17.83], [-13.033, -11.992, 17.872], [-17.982, -9.144, 17.863], [-15.384, -13.333, 17.885], [-20.287, -10.511, 17.861], [-15.741, -7.658, 17.834], [-20.116, -13.41, 17.73], [-15.583, -10.564, 17.823], [-11.045, -7.766, 17.748], [-16.06, -14.827, 20.201], [-20.971, -11.999, 20.201], [-16.419, -9.172, 20.201], [-16.239, -11.999, 20.201], [-11.688, -9.171, 20.201], [-20.791, -14.827, 20.201], [-18.515, -13.413, 20.201], [-13.964, -10.585, 20.201], [-18.875, -7.758, 20.201], [-13.784, -13.413, 20.201], [-18.695, -10.585, 20.201], [-14.143, -7.758, 20.201], [-14.662, -11.999, 22.516], [-19.573, -9.172, 22.516], [-19.214, -14.827, 22.516], [-14.482, -14.827, 22.516], [-19.394, -11.999, 22.516], [-14.842, -9.171, 22.516], [-21.669, -13.413, 22.516], [-17.118, -10.585, 22.516], [-12.566, -7.758, 22.516], [-16.938, -13.413, 22.516], [-12.386, -10.585, 22.516], [-17.298, -7.758, 22.516]]}, "run_times": ["search of a film's placings with PET-MAD (108 atoms): 236 s on 16 vCPUs (AMD EPYC).", "r²SCAN+rVV10 relaxation of a slab, 5 runs (48 to 108 atoms): 36 to 430 s each on 16 vCPUs (AMD EPYC).", "r²SCAN+rVV10 levels of a slab (108 atoms): 77 s on 16 vCPUs (AMD EPYC)."]}